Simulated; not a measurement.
{"formula": "Ce2PuO4Se", "space_group": "P4/mmm", "property": "magnetic ground state among collinear orders", "method": {"name": "r²SCAN+U (U = 1 eV on Ce and 1 eV on Pu)", "program": "dft", "known_error": "Our tests don't give its error for the magnetic order of a compound of Np or Pu, and it can choose the wrong order, or give one to a crystal that really has none."}, "notes": ["The moments are spins alone, and a site's is that within a sphere whose radius is about 0.4 of its atom's shortest bond.", "The values with spin–orbit coupling rest on a further run, with no atom moved and the spins started along c. All the others leave it out. A small change in Ce's spin doesn't show that the coupling matters little.", "The moments on plutonium are the spins alone, without the orbital moment, which opposes the spin and is usually as large or larger. The real moments on plutonium, and their order, may be quite different, or they may vanish.", "In our tests on UO₂, CeO₂ and CeF₃, the gap in r²SCAN+U was about 1 to 3 eV too narrow (against the measured gaps in Chen and Kaltsoyannis, J. Phys. Chem. C 126, 11426, 2022; Lukens et al., Chemical Science, 2023; and Itoh et al., Journal of Luminescence, 2009)."], "caution": "Some of these results are doubtful; see the notes after them.", "values": {"magnetic_order": "antiferromagnetic", "kind_of_order_is_decided_in_this_method": true, "net_moment_μB_per_formula_unit": 0.0, "site_moments_μB": {"Ce": [0.84, -0.84], "Pu": [3.84, -3.84]}, "with_spin_orbit": {"sizes_of_spin_moments_μB": {"Ce": 0.84, "Pu": 3.65}}, "without_it_on_the_same_k_points": {"sizes_of_spin_moments_μB": {"Ce": 0.84, "Pu": 3.84}}}, "structure": {"cell": {"a": 3.92, "c": 9.007}, "sites": [["Ce", "2g", 0, 0, 0.2855], ["Pu", "1c", 0.5, 0.5, 0], ["O", "4i", 0, 0.5, 0.1498], ["Se", "1d", 0.5, 0.5, 0.5]], "relaxed_in": "r²SCAN+U (U = 1 eV on Ce and 1 eV on Pu)", "starting_structure": "a calculated one from the Alexandria database"}, "ground_state": {"method": "r²SCAN+U", "program": "dft", "energy_above_hull_meV_per_atom": 5}, "notes_on_the_results": {"notes": ["By their coarse meshes of k-points, the list's energies can be several meV off.", "Pu spins are opposed in half of the Pu–Pu pairs at 3.92 Å and in all at 5.54 Å. Ce spins are parallel out to 3.86 Å, and opposed in half of the Ce–Ce pairs at 3.92 Å and in all at 5.14 Å.", "This is the lowest state found from 17 collinear starts. The list's distances and energies, per Ce or Pu atom, are from rougher runs with fewer k-points, on the structure relaxed from parallel spins. With the two compared states relaxed and with the full k-points, this state lies 15.4 meV per Ce or Pu atom below the state that parallel spins led to. Some spins of a parallel start turned over by themselves, so there is no relaxed parallel state to compare with. The list leaves out further states, from −2.7 up.", "An order of the f orbitals strains the crystal by up to 1.0% and shifts atoms by up to 0.06 Å, which is averaged out in the structure that is given. Before that averaging, Ce has 4 O (1 at 2.29, 1 at 2.30 and 2 at 2.33 Å).", "The electrons with a U may settle in several states, and this is the lowest that a search found in this cell. The orbitals with a U have less symmetry than the starting structure, and the atoms were free to follow. An order of f orbitals can distort a crystal far more here than it really does. The moment on Ce is the spin alone, without the orbital moment, which opposes the spin and is usually larger."]}}